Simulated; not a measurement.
{"formula": "La7Bi3N2", "space_group": "I4/mmm", "property": "Bader charges", "method": {"name": "r²SCAN+rVV10, with Bader's analysis of the density", "program": "our DFT code", "known_error": "In our tests on over 100 crystals, our DFT code's and VASP's mean charges of an element differed by 0.01 e in the median, and by about 0.3 e at most, in perchlorates, where our DFT code's match a calculation with all the electrons."}, "notes": ["Sites are numbered by element in the order of the structure's list, and are given only where an element's atoms differ by 0.05 e or more.", "A Bader charge is not an oxidation state: in a salt it's usually smaller, and in an alloy it also counts how the atoms share the space.", "Our own script averages the atoms' charges, and gives any maximum of the density on a bond between two like atoms of a non-metal or metalloid to those atoms.", "Electrons between the atoms, as in an electride, count as an atom's unless the density has a maximum there.", "The values leave out spin–orbit coupling."], "structure": {"cell": {"a": 5.045, "c": 26.928}, "sites": [["La", "2a", 0, 0, 0], ["La", "4e", 0, 0, 0.1911], ["La", "8g", 0, 0.5, 0.0898], ["Bi", "2b", 0, 0, 0.5], ["Bi", "4e", 0, 0, 0.3182], ["N", "4e", 0, 0, 0.1016]], "relaxed_in": "r²SCAN+rVV10", "starting_structure": "a calculated one from the Alexandria database"}, "values": {"mean_charges_e": {"La": 1.27, "Bi": -1.76, "N": -1.81}, "charges_of_unlike_sites_e": {"La1": 0.92, "La2": 1.53, "La3": 1.23}, "mean_basin_volumes_Å3": {"La": 24.7, "Bi": 47.0, "N": 14.4}}, "ground_state": {"method": "r²SCAN+rVV10", "program": "our DFT code", "energy_above_hull_meV_per_atom": 39, "magnetic_order": "none"}, "run_times": {"this_property": ["Our DFT code, r²SCAN+rVV10 single point with Bader charges (12 atoms, 256 k-points): 65 s on 4 vCPUs (Intel Xeon)."]}}